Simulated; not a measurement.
{"formula": "Ca2FeOsO6", "space_group": "P2_1/c", "property": "phonon spectrum", "method": {"name": "harmonic phonons by finite displacements in r²SCAN+U", "program": "The DFT code for the forces and phonopy 4.13 for the interpolation, with our own scripts for the force constants and sums", "known_error": "In our tests of r²SCAN on magnetic insulators, mostly with a U, the highest optical frequency at Γ, without any longitudinal shift, was typically 1% from the measured one and at worst 35% (17 crystals), and the entropy, which lacks the spins' part, up to 22% too low (4)."}, "notes": ["The force constants are from frozen waves at 8 distinct wavevectors, on a superlattice that is at least 10 Å across.", "The LO–TO splitting is from Born charges and ε∞ found by perturbation theory with PBEsol+U, on the crystal as relaxed in PBEsol+U, with a U of 3.5 eV on Fe and 2.5 eV on Os, so the longitudinal modes and the highest frequency are less sure than the rest.", "The sums over the modes are given whether or not the crystal survives to each temperature, and leave out anharmonicity, thermal expansion and the spins' part.", "The forces are those of its calculated ferrimagnetic order at 0 K.", "An instability between the calculated wavevectors could be missed, as could a weak one to a uniform strain.", "The Debye temperature is that of a Debye spectrum with the same mean frequency, and can lie far from the usual one, which rests on the sound waves.", "The dispersion's lines are in the reciprocal axes of the conventional cell, and run from Γ up to the wave that doubles the primitive cell. A point with * is interpolated, which is least sure for the lowest branches, and can make a real mode imaginary. At ζ = 0 the longitudinal modes have their shift for that direction.", "Wavevectors q are in the reciprocal axes of the conventional cell.", "The values leave out spin–orbit coupling.", "The remaining notes are on the crystal's structure and ground state.", "With spin–orbit coupling a gap in r²SCAN+U is usually too narrow, so it needn't be nearer the real one than the gap without.", "The magnetic orders were compared without spin–orbit coupling, which is strong on Os, and can change which is lowest.", "r²SCAN+U can choose the wrong magnetic order, or give one to a crystal that really has none."], "caution": "The crystal's structure or ground state is in some doubt; see the notes after the results.", "structure": {"cell": {"a": 5.372, "b": 5.528, "c": 9.359, "beta": 125.01}, "sites": [["Ca", "4e", 0.2366, 0.0534, 0.7493], ["Fe", "2a", 0, 0, 0], ["Os", "2d", 0.5, 0, 0.5], ["O", "4e", 0.16, 0.2005, 0.4539], ["O", "4e", 0.2557, 0.7085, 0.4522], ["O", "4e", 0.3439, 0.0265, 0.2536]], "relaxed_in": "r²SCAN+U (U = 2.5 eV on Fe)", "starting_structure": "a calculated one from the Materials Project"}, "values": {"has_imaginary_modes": false, "highest_frequency_cm-1": 755, "optical_frequencies_at_gamma_cm-1": [100, 115, 146, 150, 152, 167, 167, 178, 180, 180, 196, 199, 202, 209, 214, 219, 223, 230, 236, 237, 249, 249, 258, 260, 277, 280, 286, 305, 309, 312, 318, 326, 344, 358, 360, 371, 384, 385, 417, 421, 425, 432, 435, 444, 457, 555, 562, 576, 578, 582, 586, 590, 592, 594, 710, 733, 754], "frequencies_at_zone_boundary_cm-1": {"q = (0, 0, 1/2)": [73, 73, 81, 81, 134, 134, 145, 145, 169, 169, 181, 181, 190, 190, 197, 197, 213, 213, 219, 219, 228, 228, 243, 243, 266, 266, 280, 280, 287, 287, 297, 297, 322, 322, 337, 337, 366, 366, 380, 380, 419, 419, 422, 422, 445, 445, 454, 454, 559, 559, 577, 577, 591, 591, 592, 592, 717, 717, 748, 748], "q = (1/2, 1/2, 1/2)": [92, 92, 105, 105, 139, 139, 145, 145, 148, 148, 153, 153, 166, 166, 187, 187, 200, 200, 217, 217, 243, 243, 245, 245, 259, 259, 278, 278, 297, 297, 321, 321, 329, 329, 358, 358, 364, 364, 390, 390, 400, 400, 418, 418, 444, 444, 462, 462, 564, 564, 575, 575, 587, 587, 597, 597, 702, 702, 738, 738], "q = (1/2, 0, 0)": [96, 104, 106, 112, 120, 123, 136, 137, 141, 149, 153, 169, 201, 202, 204, 204, 210, 214, 227, 230, 237, 239, 244, 257, 261, 274, 275, 281, 285, 296, 297, 304, 321, 334, 349, 350, 372, 375, 381, 382, 390, 395, 413, 423, 435, 451, 479, 482, 532, 538, 545, 552, 606, 614, 619, 628, 720, 722, 750, 751], "q = (0, 1/2, 0)": [96, 96, 106, 106, 128, 128, 139, 139, 160, 160, 169, 169, 182, 182, 188, 188, 200, 200, 228, 228, 248, 248, 256, 256, 266, 266, 277, 277, 293, 293, 315, 315, 325, 325, 346, 346, 370, 370, 398, 398, 403, 403, 413, 413, 439, 439, 463, 463, 542, 542, 579, 579, 588, 588, 620, 620, 716, 716, 745, 745], "q = (1/2, 0, 1/2)": [97, 97, 100, 100, 128, 128, 136, 136, 149, 149, 165, 165, 183, 183, 205, 205, 211, 211, 227, 227, 246, 246, 250, 250, 263, 263, 270, 270, 297, 297, 304, 304, 333, 333, 334, 334, 374, 374, 388, 388, 391, 391, 418, 418, 452, 452, 467, 467, 538, 538, 580, 580, 597, 597, 611, 611, 714, 714, 748, 748], "q = (0, 1/2, 1/2)": [98, 98, 111, 111, 114, 114, 139, 139, 141, 141, 164, 164, 204, 204, 211, 211, 212, 212, 231, 231, 236, 236, 264, 264, 266, 266, 276, 276, 292, 292, 310, 310, 320, 320, 350, 350, 375, 375, 387, 387, 401, 401, 417, 417, 437, 437, 470, 470, 538, 538, 542, 542, 618, 618, 623, 623, 723, 723, 748, 748], "q = (1/2, 1/2, 0)": [111, 111, 116, 116, 123, 123, 134, 134, 142, 142, 153, 153, 170, 170, 176, 176, 215, 215, 225, 225, 239, 239, 246, 246, 262, 262, 287, 287, 298, 298, 328, 328, 337, 337, 349, 349, 361, 361, 393, 393, 399, 399, 420, 420, 445, 445, 456, 456, 560, 560, 569, 569, 580, 580, 616, 616, 713, 713, 739, 739]}, "dispersion_cm-1": {"(ζ, 0, 0)": {"ζ = 0": [0, 0, 0, 100, 116, 146, 150, 153, 167, 167, 178, 179, 180, 196, 199, 204, 209, 214, 219, 230, 236, 237, 249, 249, 258, 260, 275, 277, 286, 299, 305, 310, 312, 318, 326, 344, 358, 360, 376, 384, 417, 421, 425, 432, 435, 444, 457, 464, 555, 562, 576, 578, 586, 590, 592, 594, 696, 710, 733, 754], "ζ = 1/4*": [69, 71, 100, 111, 120, 128, 141, 147, 154, 163, 164, 169, 182, 193, 195, 197, 206, 213, 224, 229, 233, 247, 255, 264, 268, 270, 277, 277, 285, 286, 298, 312, 317, 321, 334, 346, 363, 370, 382, 384, 405, 407, 418, 420, 448, 449, 460, 471, 538, 548, 563, 567, 600, 603, 605, 606, 709, 720, 740, 755], "ζ = 1/2": [96, 104, 106, 112, 120, 123, 136, 137, 141, 149, 153, 169, 201, 202, 204, 204, 210, 214, 227, 230, 237, 239, 244, 257, 261, 274, 275, 281, 285, 296, 297, 304, 321, 334, 349, 350, 372, 375, 381, 382, 390, 395, 413, 423, 435, 451, 479, 482, 532, 538, 545, 552, 606, 614, 619, 628, 720, 722, 750, 751]}, "(0, ζ, 0)": {"ζ = 0": [0, 0, 0, 100, 115, 147, 151, 152, 167, 169, 178, 179, 180, 196, 199, 202, 213, 219, 223, 224, 230, 236, 238, 249, 258, 260, 276, 277, 280, 287, 309, 309, 312, 326, 344, 355, 360, 371, 384, 385, 393, 421, 424, 425, 432, 435, 457, 461, 555, 575, 578, 582, 586, 590, 592, 594, 692, 710, 733, 754], "ζ = 1/4*": [54, 59, 97, 109, 122, 135, 139, 144, 166, 172, 173, 175, 179, 179, 194, 198, 204, 210, 219, 235, 236, 240, 245, 254, 260, 263, 275, 288, 291, 295, 305, 313, 322, 322, 343, 345, 367, 374, 385, 391, 398, 417, 417, 426, 433, 437, 460, 463, 551, 555, 569, 579, 583, 593, 610, 614, 701, 714, 736, 754], "ζ = 1/2": [96, 96, 106, 106, 128, 128, 139, 139, 160, 160, 169, 169, 182, 182, 188, 188, 200, 200, 228, 228, 248, 248, 256, 256, 266, 266, 277, 277, 293, 293, 315, 315, 325, 325, 346, 346, 370, 370, 398, 398, 403, 403, 413, 413, 439, 439, 463, 463, 542, 542, 579, 579, 588, 588, 620, 620, 716, 716, 745, 745]}, "(0, 0, ζ)": {"ζ = 0": [0, 0, 0, 100, 117, 146, 150, 153, 167, 167, 178, 179, 188, 196, 199, 204, 209, 214, 219, 228, 230, 237, 249, 249, 257, 260, 277, 279, 286, 299, 305, 309, 312, 318, 326, 347, 358, 360, 384, 385, 417, 420, 425, 432, 435, 442, 444, 457, 556, 562, 576, 580, 586, 590, 592, 594, 704, 710, 733, 754], "ζ = 1/4*": [39, 43, 74, 94, 108, 145, 152, 155, 158, 167, 183, 186, 190, 196, 200, 203, 205, 208, 214, 225, 226, 238, 245, 254, 259, 265, 271, 285, 286, 293, 300, 302, 320, 320, 329, 345, 361, 362, 382, 384, 416, 418, 428, 429, 435, 448, 449, 455, 556, 561, 576, 579, 588, 590, 592, 594, 710, 714, 738, 753], "ζ = 1/2": [73, 73, 81, 81, 134, 134, 145, 145, 169, 169, 181, 181, 190, 190, 197, 197, 213, 213, 219, 219, 228, 228, 243, 243, 266, 266, 280, 280, 287, 287, 297, 297, 322, 322, 337, 337, 366, 366, 380, 380, 419, 419, 422, 422, 445, 445, 454, 454, 559, 559, 577, 577, 591, 591, 592, 592, 717, 717, 748, 748]}}, "density_of_states": {"bin_width_cm-1": 40, "percent_of_modes": [0, 1, 6, 10, 9, 9, 10, 8, 6, 8, 6, 6, 0, 4, 6, 4, 0, 3, 4]}, "mean_frequency_cm-1": 339, "mean_frequency_by_element_cm-1": {"Ca": 214, "Fe": 231, "Os": 192, "O": 423}, "debye_temperature_of_the_mean_frequency_K": 650, "widest_gap_cm-1": 64, "branch_groups": [{"branches": 48, "range_cm-1": [0, 482], "kinetic_energy_percent": {"O": 51, "Ca": 25, "Fe": 12, "Os": 12}}, {"branches": 8, "range_cm-1": [532, 628], "kinetic_energy_percent": {"O": 96}}, {"branches": 2, "range_cm-1": [692, 725], "kinetic_energy_percent": {"O": 95}}, {"branches": 2, "range_cm-1": [733, 755], "kinetic_energy_percent": {"O": 98}}], "zero_point_energy_meV_per_atom": 63.0, "vibrational_free_energy_meV_per_atom": {"50 K": 63, "100 K": 62, "200 K": 53, "298 K": 37, "600 K": -50, "1000 K": -221}, "vibrational_entropy_J_per_K_mol_atoms": {"50 K": 0.9, "100 K": 4.2, "200 K": 12.4, "298 K": 19.5, "600 K": 34.7, "1000 K": 46.9}, "isochoric_heat_capacity_J_per_K_mol_atoms": {"50 K": 2.3, "100 K": 7.9, "200 K": 15.8, "298 K": 19.6, "600 K": 23.3, "1000 K": 24.3}, "isochoric_specific_heat_at_298_K_J_per_g_K": 0.465, "mean_on_site_force_constant_N_per_m": {"Ca": 125, "Fe": 202, "Os": 604, "O": 196}, "rms_displacement_along_one_axis_at_298_K_Å": {"Ca": 0.081, "Fe": 0.066, "Os": 0.051, "O": 0.079}, "rms_displacement_along_one_axis_at_0_K_Å": {"Ca": 0.048, "Fe": 0.039, "Os": 0.025, "O": 0.056}, "rms_displacement_by_axis_at_298_K_Å": {"Ca": {"a": 0.081, "b": 0.078, "c": 0.082}, "Fe": {"a": 0.067, "b": 0.066, "c": 0.064}, "Os": {"a": 0.052, "b": 0.051, "c": 0.051}, "O": {"a": 0.078, "b": 0.079, "c": 0.079}}}, "ground_state": {"method": "r²SCAN+U", "program": "dft", "energy_above_hull_meV_per_atom": 0, "magnetic_order": "ferrimagnetic"}, "notes_on_the_results": {"notes": ["The optical frequencies at Γ are without the shift of the longitudinal modes, which takes none above the highest.", "The zone's boundary is listed only where a wave doubles the cell. The softest mode there has 50% of its kinetic energy on Os, 21% on O, 17% on Ca and 12% on Fe, and moves the atoms mostly along a.", "The remaining notes are on the crystal's structure and ground state.", "The crystal has moments on Os, which has no U, and in our tests on such compounds the gap in r²SCAN+U was typically a third of HSE06's."]}, "run_times": {"this_property": ["r²SCAN+U single point, 145 runs (spin-polarised): from 18 s (20 atoms, 128 k-points) to 2.1 min (40 atoms, 64 k-points) on 16 vCPUs, summing to 2.6 h.", "PBEsol+U single point (20 atoms, 36 k-points, spin-polarised): 16 s on 4 vCPUs (AMD EPYC).", "PBEsol+U single point (20 atoms, 200 k-points, spin-polarised): 17 s on 16 vCPUs (AMD EPYC).", "PBEsol+U relaxation (20 atoms, 36 k-points, spin-polarised, 5 steps): 13 s on 16 vCPUs (AMD EPYC).", "PBEsol+U single point with band energies, 3 runs (20 atoms, 200 k-points, spin-polarised): from 16 s (bands at 59 k-points) to 33 s (bands at 183 k-points) on 16 vCPUs (AMD EPYC), summing to 66 s.", "PBEsol+U DFPT permittivity and Born charges with their ground state (20 atoms, 96 k-points, further k-points of its own for the field's response, spin-polarised): 2.1 min on 16 vCPUs (AMD EPYC).", "phonopy, phonon spectrum and thermal properties from given force constants (20 atoms): 7 s on 4 vCPUs (AMD EPYC).", "phonopy, phonon density of states from given force constants (20 atoms): 4 s on 4 vCPUs (AMD EPYC).", "phonopy, phonon dispersion from given force constants (20 atoms): 2 s on 4 vCPUs (AMD EPYC).", "Together these used 42 vCPU-hours."]}}